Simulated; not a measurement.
{"formula": "MgZr2F10", "space_group": "C2/c", "property": "vacancy", "of": {"defect": "F vacancy", "site": ["F", "8f", 0.0898, 0.2237, 0.0562], "charge": 0}, "method": {"name": "r²SCAN supercell, relaxed in a fixed cell", "program": "dft", "known_error": "In 25 pure metals the vacancy's energy was 0.3 eV from the measured one on average and up to 1.1 eV off, and five vacancies other than O's in compounds with a gap were 0.2 to 1.1 eV too low; no alloy or metallic compound was checked, and of magnetic compounds only two oxides, whose O vacancies were 0.3 and 0.9 eV too high."}, "notes": ["It is in a supercell of 78 atoms that repeats every 11.2 Å.", "In the compound the chemical potential of F is at most its element's, and wherever it is lower, the vacancy costs less by as much.", "Only the neutral defect was calculated, though in a crystal with a gap a charged one may cost less.", "An element's sites are numbered in the order in which the structure lists them.", "The remaining notes are on the crystal's structure and ground state.", "The gap of a halide in r²SCAN is typically 25 to 35% too narrow, by our tests."], "structure": {"cell": {"a": 5.231, "b": 15.962, "c": 8.64, "beta": 107.22}, "sites": [["Mg", "4e", 0, 0.0581, 0.25], ["Zr", "8f", 0.1744, 0.353, 0.0574], ["F", "4e", 0, 0.3384, 0.25], ["F", "4e", 0, 0.8162, 0.25], ["F", "8f", 0.0898, 0.2237, 0.0562], ["F", "8f", 0.1707, 0.0727, 0.0814], ["F", "8f", 0.1826, 0.3712, 0.6022], ["F", "8f", 0.2394, 0.4637, 0.1743]], "relaxed_in": "r²SCAN", "starting_structure": "a guess, made by putting other elements into another crystal's structure, and relaxing or resizing it with learned potentials"}, "values": {"formation_energy_with_its_atom_put_in_its_element_eV": 5.99, "the_same_with_no_atom_moved_eV": 6.21, "element_as": "F₂ molecules", "change_of_net_moment_muB": 1.0}, "ground_state": {"method": "r²SCAN", "program": "dft", "energy_above_hull_meV_per_atom": 43, "magnetic_order": "none"}, "notes_on_the_results": {"notes": ["Of the sites that DFT relaxed, the cheapest is F3.", "Relaxing moves the nearest atoms: 2 Zr by 0.05 Å outwards; 2 F by 0.06 to 0.30 Å inwards.", "The crystal's gap in r²SCAN is 6.68 eV, and the vacancy leaves 1.0 electrons in it, about 5.4 eV above the valence band.", "A learned potential (PET-OMat) gave DFT its first guesses, and found no other low minimum by pushing the atoms around this vacancy. DFT also started from the undistorted crystal, and that gave the form that counts. Also relaxed: F3 from its first guess, 0.04 eV higher (its largest move is F's 1.16 Å and its highest filled level lies about 6.5 eV above the valence band); F4, 0.36 eV higher (its largest move is F's 0.46 Å and its highest filled level lies about 5.9 eV above the valence band); F6, 0.37 eV higher (its largest move is F's 1.48 Å, its shortest new contact is F–Zr at 2.21 Å and its highest filled level lies about 6.6 eV above the valence band); F5, 0.47 eV higher; F1, 0.48 eV higher; F2, 0.48 eV higher."]}, "run_times": {"this_property": ["The learned potential PET-OMat, relaxations of a supercell with a vacancy (77 atoms, 6 defect positions): 2.9 min on 16 vCPUs (AMD EPYC).", "r²SCAN relaxation in a fixed cell, 23 runs (8 k-points): from 22 s (77 atoms, 7 steps) to 3.0 min (77 atoms, spin-polarised, 13 steps) on 16 vCPUs, summing to 28 min.", "r²SCAN single point, 33 runs (77 atoms, spin-polarised): from 13 s to 3.7 min (both of those: 8 k-points) on 16 vCPUs, summing to 27 min.", "r²SCAN single point, 2 runs (26 atoms): 27 s (48 k-points) and 30 s (24 k-points) on 4 vCPUs (Intel Xeon).", "Together these used 15 vCPU-hours.", "Its runs, timed or not, include those on the perfect crystal, but not any shared ones behind its element's energy."]}}